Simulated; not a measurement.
{"formula": "Sc2O3", "space_group": "Ia-3", "property": "the elastic constants, and the bulk, shear and Young's moduli", "method": {"name": "small strains, starting from the crystal as relaxed in LAK", "program": "VASP 6.6.1", "run_in": "LAK", "as_run": ["VASP strained the relaxed crystal, in LAK."], "in_general": "The cell is strained slightly along each independent direction, its atoms are relaxed, and the elastic constants are read from the stresses, in the ground state's own method and magnetic order. The moduli are Hill's means for a dense polycrystal at 0 K. They say how a perfect crystal gives at first, and nothing of when it yields or breaks. Our DFT code, VASP or ABINIT gives the forces and stresses, and our own scripts fit the constants to them. Outside our DFT code they also relax the atoms, and they correct VASP's stress for its cutoff."}, "notes": ["VASP strained the relaxed crystal, in LAK."], "caution": "Some of these results are doubtful; see the notes after them.", "values": {"bulk_modulus_in_GPa": null, "shear_modulus_in_GPa": null, "Young's_modulus_in_GPa": null}, "structure": {"cell": {"a": 9.903}, "sites": [["Sc", "8a", 0, 0, 0], ["Sc", "24d", 0.2852, 0, 0.25], ["O", "48e", 0.0956, 0.1415, 0.6311]], "relaxed_in": "LAK", "starting_structure": "a measured one from the Crystallography Open Database"}, "notes_on_the_results": {"notes": ["Stiffness: no reliable result. Two cells with opposite strains lie on average 0.09 meV per atom lower than they would if their stress were linear in the strain, so the stresses give no reliable elastic constants. That happens where the atoms are about to shift off their places, and any strain of that kind tips them.", "A linear fit to the stresses all the same gives, in GPa, C₁₁ = 287, C₁₂ = 126, C₄₄ = 93.0 (atoms relaxed under strains of about 1%). Hill's mean of those gives a bulk modulus of 180 GPa and a shear modulus of 87.7 GPa. These numbers may be far off, and don't count as results."]}, "run_times": {"this_calculation": ["The learned potential PET-OMat, finite-difference Hessian to precondition DFT's relaxation, 3 runs (40 atoms): 13 to 17 s each on 4 vCPUs (AMD EPYC), summing to 47 s.", "VASP, LAK relaxation in a fixed cell for the elastic constants, 3 runs (40 atoms, 32 k-points): from 15 min (2 steps) to 34 min (5 steps) on 16 vCPUs, summing to 71 min.", "Together these used 19 vCPU-hours."]}}